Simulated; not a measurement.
{"material": "NiSb₂ on GaN(10-10)", "family": "contacts to nitride semiconductors", "design": {"semiconductor": "GaN", "face": "(10-10)", "contact": "NiSb2"}, "name": "NiSb₂ on GaN(10-10)", "semiconductor": "GaN", "semiconductor_face": "(10-10)", "contact": "NiSb2", "contact_structure": "relaxed from COD 9012553", "contact_space_group": "Pnnm", "spin": "none, so any magnetic order is left out", "terminating_element": null, "segregated_element": null, "method": "Periodic cells of alternating semiconductor and contact, each with two interfaces and its own orientation of the contact, which takes the strain. The learned potential PET-MAD chose each cell's endings and arrangement. Our DFT code then relaxed all but the semiconductor's middle in r²SCAN (PAW, 480 eV). A barrier joins r²SCAN's Fermi level to the bulk's HSE06 band edges through the electrostatic potential in that middle, with spin–orbit coupling in the valence edge. It and the interface energy are means of the cell's two interfaces. The interface energy is against the bulk semiconductor and the strained contact, whose strain energy is the learned potential's, at the chemical potentials given, which are in the middle of any range that is left free, and against the pure element for any added atoms. That with no reservoir has each cell at the potentials that favour it least, of those that the two crystals allow. A relaxation has settled once its forces are under 0.12 eV/Å and the next step promises under 0.03 eV, or once they are under 0.35 eV/Å and two steps have gained under 0.03 eV.", "check_against_measurements": {"summary": "This method failed its comparison with measurements on such contacts. Against published electron barriers of 13 contacts on GaN and AlN, it was 1.16 eV off (root mean square), though studies of n-type and p-type layers differ by more than that among themselves. Within one study, the difference between two contacts was 1.00 eV off, which is worse than the 0.42 eV of predicting none. AlGaN₂, BN, most compounds and interface energies are unchecked. That comparison came before the search was made to favour stoichiometric faces, and a rerun of most of its cases was still worse than predicting none. The calculated gaps of GaN and AlN are 3.15 and 5.61 eV, against a measured 3.43 (Liu et al., MRS Proceedings) and 6.02 (Physical Review B 82, 075208, 2010). So these values are this method's, and aren't known to be a real contact's.", "properties": {}}, "notes": ["with one cell, the barrier is that of the arrangement found, and another search could give a different one", "every interface is clean and at 0 K; the search lets the outer 3 to 4 Å of each crystal mix, which for a reactive metal can take up most or all of the contact, as that may be only 11 Å thick", "the search is short and can miss the lowest arrangement, and the barriers have no image lowering or band bending", "the k-mesh is shifted to leave out the zone's centre, so states at a band's very edge aren't sampled; a negative barrier means that the Fermi level lies in the band, and its size is rough", "VASP supplied the band edges' small steps from the k-mesh to the true extrema, and the spin–orbit shift", "in choosing the cells, any more or less N than a stoichiometric face has was priced at whichever end of the semiconductor's range of chemical potentials favours it least"], "electron_barrier_eV": 0.98, "hole_barrier_eV": 2.17, "hse06_band_gap_eV": 3.15, "interface_energy_J_per_m2": 1.59, "interface_energy_with_no_reservoir_J_per_m2": 1.59, "values_are": "means over the cells", "cells_without_a_result": 0, "barrier_standard_error_eV": 0.27, "barrier_standard_error_is": "from the 0.27 eV by which such a contact's cells usually scatter", "chemical_potentials_against_the_elements_eV": {"Ga": -0.65, "N": -0.65, "Ni": -0.29, "Sb": -0.15}, "cells": [{"contact_face": "(001)", "contact_strains_percent": [1.1, 0.0], "area_angstrom2": 33.1, "formula": "Ga32N32Ni7Sb14", "electron_barrier_eV": 0.98, "hole_barrier_eV": 2.17, "interface_energy_J_per_m2": 1.59, "k_mesh": [6, 4, 1], "largest_force_eV_per_angstrom": 0.084, "relaxation_settled": true, "thickest_mixed_layer_angstrom": 0.0, "contact_atoms": 21, "contact_atoms_over_3.6_angstrom_from_the_semiconductors": 15, "structure_from_the_learned_potential": {"lattice_angstrom": [[0.0, 5.194, 0.0], [-6.377, 0.0, 0.0], [-0.0, 2.615, 35.745]], "species": ["Sb", "Ni", "Sb", "Sb", "Sb", "Ni", "N", "Ga", "N", "Ga", "Ga", "N", "Ga", "N", "N", "N", "Ga", "Ga", "N", "Ga", "N", "Ga", "Ga", "N", "Ga", "N", "Ga", "N", "Ga", "N", "Ga", "N", "Ga", "N", "Ga", "N", "Ga", "N", "Ga", "N", "Ga", "N", "Ga", "N", "Ga", "N", "Ga", "N", "Ga", "N", "Ga", "N", "Ga", "N", "Ga", "N", "Ga", "N", "Ga", "Ga", "N", "N", "N", "Ga", "N", "Ga", "Ga", "N", "Ga", "N", "Ni", "Sb", "Sb", "Sb", "Ni", "Sb", "Ni", "Sb", "Sb", "Sb", "Ni", "Sb", "Ni", "Sb", "Sb"], "cartesian_positions_angstrom": [[-5.414, 3.372, -14.022], [-1.37, 4.466, -14.011], [-3.677, 0.479, -13.934], [-0.386, 0.771, -12.292], [-2.218, 2.899, -12.165], [-4.55, 1.985, -11.955], [-4.794, 3.191, -10.254], [-4.772, 5.168, -10.168], [-1.646, 3.276, -10.107], [-1.533, 5.209, -9.996], [-6.354, 2.594, -9.256], [-3.182, 0.639, -9.215], [-3.255, 2.6, -9.203], [-6.314, 0.636, -9.111], [-0.005, 3.228, -7.392], [-3.202, 3.23, -7.369], [-3.191, 5.185, -7.338], [-6.357, 5.182, -7.3], [-1.596, 0.635, -6.438], [-1.595, 2.592, -6.451], [-4.767, 0.64, -6.416], [-4.793, 2.593, -6.437], [-4.779, -0.002, -4.579], [-4.785, 3.238, -4.604], [-1.596, -0.001, -4.589], [-1.595, 3.236, -4.612], [0.0, 2.599, -3.682], [0.0, 0.642, -3.682], [-3.188, 2.599, -3.682], [-3.188, 0.642, -3.682], [-3.188, 0.002, -1.841], [-3.188, 3.239, -1.841], [0.0, 0.002, -1.841], [0.0, 3.239, -1.841], [-4.783, 2.599, -0.92], [-4.783, 0.642, -0.92], [-1.594, 2.599, -0.92], [-1.594, 0.642, -0.92], [-1.594, 0.002, 0.92], [-1.594, 3.239, 0.92], [-4.783, 0.002, 0.92], [-4.783, 3.239, 0.92], [-3.188, 2.599, 1.841], [-3.188, 0.642, 1.841], [0.0, 2.599, 1.841], [0.0, 0.642, 1.841], [0.0, 0.002, 3.682], [0.0, 3.239, 3.682], [-3.188, 0.002, 3.682], [-3.188, 3.239, 3.682], [-1.596, 2.599, 4.59], [-1.595, 0.642, 4.612], [-4.779, 2.597, 4.58], [-4.785, 0.643, 4.604], [-4.793, 5.197, 6.437], [-4.766, 3.244, 6.416], [-1.594, 5.196, 6.451], [-1.595, 3.24, 6.438], [-6.356, 2.595, 7.301], [-3.19, 2.597, 7.339], [-3.201, 0.643, 7.369], [-0.004, 0.641, 7.392], [-6.313, 3.247, 9.111], [-3.255, 5.21, 9.203], [-3.18, 3.249, 9.215], [-6.354, 5.204, 9.256], [-1.532, 2.626, 9.995], [-1.645, 0.693, 10.108], [-4.77, 2.586, 10.167], [-4.793, 0.61, 10.254], [-4.548, 4.594, 11.955], [-2.217, 0.315, 12.165], [-0.383, 3.38, 12.291], [-3.676, 3.091, 13.932], [-1.371, 1.882, 14.008], [-5.415, 0.79, 14.021], [-4.552, 4.499, 15.927], [-2.254, 0.422, 15.927], [-0.467, 3.342, 15.959], [-3.669, 3.028, 17.872], [-1.373, 1.886, 17.871], [-5.447, 0.754, 17.873], [-4.552, 4.501, 19.816], [-2.255, 0.424, 19.818], [-0.467, 3.344, 19.784]]}, "structure_relaxed_in_r2scan": {"lattice_angstrom": [[0.0, 5.194, 0.0], [-6.377, 0.0, 0.0], [0.008, 2.612, 35.799]], "species": ["Sb", "Ni", "Sb", "Sb", "Sb", "Ni", "N", "Ga", "N", "Ga", "Ga", "N", "Ga", "N", "N", "N", "Ga", "Ga", "N", "Ga", "N", "Ga", "Ga", "N", "Ga", "N", "Ga", "N", "Ga", "N", "Ga", "N", "Ga", "N", "Ga", "N", "Ga", "N", "Ga", "N", "Ga", "N", "Ga", "N", "Ga", "N", "Ga", "N", "Ga", "N", "Ga", "N", "Ga", "N", "Ga", "N", "Ga", "N", "Ga", "Ga", "N", "N", "N", "Ga", "N", "Ga", "Ga", "N", "Ga", "N", "Ni", "Sb", "Sb", "Sb", "Ni", "Sb", "Ni", "Sb", "Sb", "Sb", "Ni", "Sb", "Ni", "Sb", "Sb"], "cartesian_positions_angstrom": [[-5.434, 3.36, -14.022], [-1.388, 4.473, -14.034], [-3.704, 0.454, -13.967], [-0.417, 0.764, -12.299], [-2.223, 2.871, -12.187], [-4.568, 1.953, -11.964], [-4.787, 3.215, -10.228], [-4.756, 5.196, -10.192], [-1.656, 3.281, -10.127], [-1.532, 5.219, -10.001], [-6.354, 2.613, -9.268], [-3.174, 0.647, -9.196], [-3.253, 2.608, -9.205], [-6.308, 0.658, -9.118], [-0.006, 3.24, -7.392], [-3.199, 3.237, -7.362], [-3.188, 5.191, -7.344], [-6.353, 5.194, -7.314], [-1.591, 0.64, -6.434], [-1.593, 2.596, -6.454], [-4.764, 0.644, -6.414], [-4.794, 2.597, -6.444], [-4.779, -0.001, -4.584], [-4.786, 3.239, -4.604], [-1.595, 0.0, -4.594], [-1.594, 3.238, -4.61], [0.0, 2.599, -3.682], [0.0, 0.642, -3.682], [-3.188, 2.599, -3.682], [-3.188, 0.642, -3.682], [-3.188, 0.002, -1.841], [-3.188, 3.239, -1.841], [0.0, 0.002, -1.841], [0.0, 3.239, -1.841], [-4.783, 2.599, -0.92], [-4.783, 0.642, -0.92], [-1.594, 2.599, -0.92], [-1.594, 0.642, -0.92], [-1.594, 0.002, 0.92], [-1.594, 3.239, 0.92], [-4.783, 0.002, 0.92], [-4.783, 3.239, 0.92], [-3.188, 2.599, 1.841], [-3.188, 0.642, 1.841], [0.0, 2.599, 1.841], [0.0, 0.642, 1.841], [0.0, 0.002, 3.682], [0.0, 3.239, 3.682], [-3.188, 0.002, 3.682], [-3.188, 3.239, 3.682], [-1.595, 2.598, 4.594], [-1.594, 0.642, 4.609], [-4.779, 2.597, 4.584], [-4.786, 0.643, 4.603], [-4.793, 5.197, 6.442], [-4.764, 3.244, 6.413], [-1.593, 5.196, 6.453], [-1.591, 3.241, 6.433], [-6.353, 2.6, 7.312], [-3.187, 2.598, 7.342], [-3.199, 0.644, 7.36], [-0.006, 0.647, 7.39], [-6.308, 3.261, 9.114], [-3.252, 5.21, 9.203], [-3.174, 3.25, 9.194], [-6.354, 5.216, 9.265], [-1.531, 2.629, 9.998], [-1.656, 0.691, 10.123], [-4.756, 2.606, 10.189], [-4.786, 0.624, 10.226], [-4.567, 4.558, 11.96], [-2.221, 0.284, 12.184], [-0.416, 3.37, 12.293], [-3.701, 3.061, 13.963], [-1.385, 1.887, 14.03], [-5.431, 0.774, 14.016], [-4.568, 4.494, 15.945], [-2.27, 0.426, 15.94], [-0.48, 3.336, 15.969], [-3.681, 3.018, 17.896], [-1.374, 1.876, 17.896], [-5.45, 0.742, 17.896], [-4.566, 4.496, 19.848], [-2.268, 0.428, 19.854], [-0.478, 3.338, 19.822]]}}], "run_times": ["structure search with the learned potential PET-MAD (85 atoms): 359 s on 16 vCPUs (AMD EPYC).", "r²SCAN relaxation in our DFT code (85 atoms): 128 s on 16 vCPUs (AMD EPYC).", "r²SCAN single point in our DFT code (85 atoms): 470 s on 16 vCPUs (Intel Xeon)."]}